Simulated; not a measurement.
{"material": "amorphous Sb₅₇Te₄₃", "nominal_atomic_percent": {"Sb": 57.0, "Te": 43.0}, "how_its_cells_were_made": "A learned potential (a NEP) cooled 6 melts of about 100 atoms (starting temperature 1200 K) at 0.7 to 6.3 K/ps, under 0.3 GPa, and another, PET-MAD, annealed them. VASP, in r²SCAN+rVV10 without spin, then relaxed each glass's atoms and volume at 0 K. The melts were cooled under a load, which was chosen to bring six trial glasses near their measured densities. So fast a quench leaves more disorder than a real glass has, and the composition may really crystallise or unmix.", "cell": "Number 2 of 6. One cell's values scatter about the glass's.", "atoms_in_the_cell": {"Sb": 58, "Te": 44}, "structure": {"method": "A learned potential's quench, last relaxed in r²SCAN+rVV10 by our DFT code.", "cubic_cell_side_angstrom": 15.196, "positions_angstrom": {"Sb": [[5.59, 5.57, 4.68], [8.84, 4.23, 10.85], [3.09, 8.79, 9.81], [7.41, 5.11, 6.87], [9.98, 9.19, 6.4], [11.31, 7.76, 2.93], [13.64, 8.15, 9.22], [14.36, 1.46, 5.24], [1.77, 4.07, 3.35], [11.18, 1.22, 12.08], [2.34, 14.65, 13.89], [5.08, 11.76, 15.12], [4.06, 3.11, 4.93], [2.86, 0.26, 9.65], [7.73, 11.05, 14.17], [8.12, 7.08, 0.6], [13.82, 12.05, 11.86], [1.4, 6.5, 4.88], [6.05, 3.6, 11.18], [3.74, 6.79, 6.55], [13.8, 14.43, 0.49], [4.6, 7.46, 13.53], [9.37, 10.26, 10.27], [13.16, 7.24, 14.24], [9.23, 1.48, 9.96], [6.91, 0.83, 11.57], [3.78, 14.91, 2.33], [3.08, 11.22, 6.46], [15.11, 8.41, 2.73], [5.41, 12.24, 10.46], [5.71, 14.82, 9.2], [10.16, 9.1, 0.59], [14.37, 10.25, 4.84], [0.66, 10.5, 14.33], [14.65, 3.65, 10.09], [6.78, 10.02, 3.58], [5.46, 13.34, 5.66], [10.06, 3.53, 13.43], [7.21, 9.26, 11.93], [2.09, 6.84, 14.9], [8.43, 3.91, 2.22], [14.5, 5.2, 6.55], [10.25, 2.27, 3.77], [2.25, 9.62, 1.49], [7.94, 2.26, 15.02], [5.08, 10.28, 8.37], [7.35, 0.31, 6.11], [3.37, 4.65, 8.58], [11.51, 6.5, 10.28], [0.77, 11.58, 9.76], [10.95, 13.46, 5.96], [13.82, 0.19, 9.52], [3.8, 3.09, 15.06], [14.64, 3.05, 14.55], [11.88, 13.29, 10.08], [9.94, 14.81, 14.12], [0.41, 12.86, 4.25], [2.76, 13.07, 11.27]], "Te": [[12.23, 4.0, 8.74], [1.63, 12.44, 1.74], [0.2, 8.15, 12.74], [0.9, 9.35, 6.89], [7.83, 11.19, 5.92], [8.96, 7.31, 4.47], [8.71, 7.96, 8.72], [9.27, 11.29, 2.1], [5.19, 14.6, 14.7], [14.81, 14.74, 12.31], [12.76, 7.62, 6.52], [13.35, 3.88, 4.23], [5.9, 12.74, 2.78], [4.77, 6.52, 10.26], [13.16, 13.98, 3.27], [6.22, 4.37, 14.06], [5.77, 3.11, 8.12], [11.64, 9.41, 11.7], [11.44, 10.64, 3.9], [0.43, 13.76, 8.02], [12.29, 1.63, 0.58], [12.12, 0.79, 6.91], [3.48, 9.92, 12.47], [0.59, 6.17, 9.35], [1.28, 1.45, 0.98], [5.65, 8.67, 0.71], [10.68, 5.3, 1.16], [8.42, 13.13, 12.38], [12.99, 5.04, 12.28], [14.43, 5.42, 0.96], [13.56, 9.96, 0.73], [3.16, 14.98, 5.19], [12.29, 11.65, 7.83], [3.1, 1.6, 12.2], [11.8, 12.74, 14.5], [9.51, 3.32, 6.32], [8.91, 14.97, 3.81], [8.59, 7.02, 12.98], [0.77, 2.62, 7.38], [2.05, 4.53, 13.24], [4.02, 9.43, 4.51], [8.85, 13.84, 7.87], [5.55, 1.97, 2.75], [3.71, 5.34, 1.67]]}}, "density": {"method": "The volume that VASP's r²SCAN+rVV10 gave after the learned potential's quench.", "known_error": "It was about 4% under the measured density in 32 chalcogenide glasses and films.", "g_per_cm3": 6.0}, "thermal_conductivity": {"method": "Calculated by the harmonic theory of Allen and Feldman, in r²SCAN+rVV10 without spin, by our plane-wave PAW DFT code. That relaxed the cell's atoms again at its volume, to 0.003 eV/Å, and found its force constants by perturbation theory, at 300 eV and Γ. They were interpolated to 4×4×4 wavevectors. The long-ranged forces of the Born charges are left out in this cell, where the filled and empty levels at that k-point, which may be a defect's, lie within 0.5 eV, and the levels there are smeared by 0.05 eV. A mode's diffusivity sums its couplings to the others by the heat flux, and we gave that sum's delta function a Gaussian's standard deviation of 0.26 meV, which is four spacings of the lower half of the modes. The modes have Bose–Einstein statistics, and the structure is frozen at every temperature. Anharmonicity, the long free paths of sound waves, any electrons' heat and a film's interfaces are left out.", "known_error": "It usually reads low, and it failed its check on changes. For about 35 chalcogenide glasses and films at room temperature, it gave a median of about 0.75 of the measured value, and 0.6 to 1.15 for eight in ten. Most bulk selenides read about 0.7, as did Ge₂Sb₂Te₅, the best-measured film, while one laboratory's films and two Te-rich glasses mostly read high. It followed the changes among bulk Ge–Ga–Se glasses, but among like tellurides it did worse than assuming none. Other temperatures are unchecked, and many such glasses soften or crystallise below 600 K.", "at_300_k_w_per_m_k": 0.165, "along_x_y_and_z_at_300_k_w_per_m_k": [0.151, 0.168, 0.174], "by_temperature_w_per_m_k": {"100 K": 0.153, "150 K": 0.16, "200 K": 0.163, "250 K": 0.164, "300 K": 0.165, "400 K": 0.165, "500 K": 0.166, "600 K": 0.166}}, "notes_on_the_results": {"remarks": ["5 of the 6 melts showed Bragg peaks at first, and ended amorphous only when cooled again, faster."]}, "run_times": ["r²SCAN+rVV10 relaxation, perturbation theory and Allen–Feldman sums in our DFT code (102 atoms): 3,516 s on 16 vCPUs (AMD EPYC)."]}